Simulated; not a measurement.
{"formula": "AuIrS2", "space_group": "P6_3/mmc", "property": "band gap under pressure", "method": {"name": "r²SCAN, from cells of slightly less and more volume with the shape and atoms relaxed, at 0 K", "program": "dft", "known_error": "In our tests of r²SCAN on nine mostly stiff crystals without moments, the gap's dE/d ln V was on average 1.0 eV from the measured one and its dE/dP 7 meV per GPa, though a soft crystal's error per GPa can be many times that."}, "notes": ["The slopes leave out spin–orbit coupling, which can change them.", "The remaining notes are on the crystal's structure and ground state.", "The gap in r²SCAN is typically 20 to 30% too narrow, by our tests."], "caution": "Some of these results are doubtful; see the notes after them.", "values": {"gap_slope_with_pressure_meV_per_GPa": 6.9, "gap_slope_with_log_volume_eV": -0.85, "least_direct_gap_slope_with_log_volume_eV": 0.06, "hydrostatic_bulk_modulus_GPa": 123}, "structure": {"cell": {"a": 3.58, "c": 13.851}, "sites": [["Au", "2c", "1/3", "2/3", 0.25], ["Ir", "2a", 0, 0, 0], ["S", "4f", "1/3", "2/3", 0.0837]], "relaxed_in": "r²SCAN", "starting_structure": "a calculated one from the Alexandria database"}, "ground_state": {"method": "r²SCAN", "program": "dft", "energy_above_hull_meV_per_atom": 0, "band_gap_eV": 1.28, "band_gap_with_spin_orbit_eV": 1.29, "magnetic_order": "none"}, "notes_on_the_results": {"notes": ["With 2% less and more volume (steps of 0.02 in ln V), and the shape and atoms relaxed, the pressure changes by +2.56 and −2.36 GPa, which is a bulk modulus of 123 GPa. Each 1% of volume changes a by 0.44% and c by 0.11%.", "The r²SCAN gap changes by +16 meV when squeezed and by −18 meV when stretched, so dE/d ln V is −0.85 eV and dE/dP is 6.9 meV per GPa.", "The least direct gap changes by −2 meV when squeezed and by 0 meV when stretched, so its dE/d ln V is 0.06 eV and its dE/dP is −0.4 meV per GPa. The two sides differ, so that slope is rough.", "A slope of under 1 eV in the volume is within the method's error, so even its sign is unsure."]}, "run_times": {"this_property": ["r²SCAN relaxation in a fixed cell, 5 runs (8 atoms, 363 k-points): from 10 s (1 step) to 15 s (3 steps) on 4 vCPUs (AMD EPYC), summing to 61 s.", "r²SCAN single point with band energies, 3 runs (8 atoms, 98 k-points, bands at 43 k-points): 10 s each on 4 vCPUs (AMD EPYC), summing to 30 s.", "Together these used 6.1 vCPU-minutes."]}}